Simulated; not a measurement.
{"formula": "KSr2PuO6", "space_group": "P2_1/c", "property": "relaxed structure and formation energy", "method": {"name": "r²SCAN", "program": "dft", "known_error": "On compounds of Pa to Cm in our tests, with or without rVV10, it missed over 50 measured formation enthalpies by 0.07 to 0.08 eV per atom and 147 volumes by 2.2% on average."}, "notes": ["A learned potential took the relaxation's first steps, and DFT finished it. No distortion of lower symmetry was looked for, except any that an order of spins or orbitals brings, so the crystal may be unstable against one.", "The values with spin–orbit coupling rest on a further run, with no atom moved and the spins started along c. All the others leave it out. With Pa to Cm we haven't tested the coupling's effect on the formation energy against measurement, and it can differ much between functionals and between programs.", "The hull is built from a list of measured and predicted phases of these elements, in the same method. Most of those were relaxed by a learned potential and then loosely by DFT, which in a few left the potential's cell as it was.", "In our tests the cohesive energies of Th to Cm missed by up to 1 eV per atom.", "The density takes Pu's mass number as 244.", "A label such as O1 counts that element's sites, in the structure's order.", "The formation energy is relative to bcc K, fcc Sr (ferromagnetic in r²SCAN, unlike the real metal; the moments lower that metal by about 8 meV per Sr atom), distorted δ-Pu (not its usual form, antiferromagnetic in r²SCAN, unlike the real metal) and O₂ molecules.", "Our list of phases has no other structure of this formula, so none was compared.", "A partly filled 5f shell has several states in r²SCAN, and a calculation can end in one that is up to 0.1 eV per atom above the lowest, with another gap and another ranking of the magnetic orders.", "The moments on plutonium are the spins alone, without the orbital moment, which opposes the spin and is usually as large or larger. The real moments on plutonium, and their order, may be quite different, or they may vanish.", "Plutonium has no stable isotope, so this crystal is radioactive.", "With spin–orbit coupling a gap in r²SCAN is usually too narrow, so it needn't be nearer the real one than the gap without.", "r²SCAN can choose the wrong magnetic order, or give one to a crystal that really has none."], "caution": "Some of these results are doubtful; see the notes after them.", "structure": {"cell": {"a": 5.971, "b": 6.349, "c": 10.327, "beta": 123.47}, "sites": [["K", "2a", 0, 0, 0], ["Sr", "4e", 0.2163, 0.0499, 0.7338], ["Pu", "2d", 0.5, 0, 0.5], ["O", "4e", 0.1872, 0.1621, 0.4638], ["O", "4e", 0.2466, 0.7483, 0.899], ["O", "4e", 0.4238, 0.092, 0.2942]], "relaxed_in": "r²SCAN", "before_relaxation": {"source": "a calculated one from the Alexandria database", "space_group": "P2_1/c", "cell": {"a": 6.024, "b": 6.4, "c": 10.567, "beta": 123.4}, "sites": [["K", "2a", 0, 0, 0], ["Sr", "4e", 0.2155, 0.0425, 0.7287], ["Pu", "2d", 0.5, 0, 0.5], ["O", "4e", 0.189, 0.1596, 0.4698], ["O", "4e", 0.2434, 0.7439, 0.8933], ["O", "4e", 0.4265, 0.1026, 0.2992]]}}, "values": {"formation_energy_eV_per_atom": -2.764, "energy_above_hull_meV_per_atom": 0, "cohesive_energy_eV_per_atom": 5.24, "band_gap_eV": 2.18, "gap_is_direct": false, "least_direct_gap_eV": 2.3, "density_g_per_cm3": 5.64, "volume_Å3_per_atom": 16.33, "magnetic_order": "ferromagnetic", "kind_of_order_is_decided_in_this_method": false, "net_moment_μB_per_formula_unit": 1.0, "formation_energy_with_spin_orbit_eV_per_atom": -2.831, "band_gap_with_spin_orbit_eV": 1.62, "dimensions_of_bonding": 3, "is_polar": false, "nearest_neighbours_Å": {"Pu–O": 1.98, "Sr–O": 2.49, "K–O": 2.54}, "neighbours": {"K": "6 O (2 at 2.54 and 4 at 2.74 Å) [KO₆ octahedron, angles 77 to 103°]", "Sr": "7 O at 2.49 to 3.08 Å [1 more O at 3.59 Å]", "Pu": "6 O (2 at 1.98, 2 at 2.00 and 2 at 2.03 Å) [PuO₆ octahedron]", "O1": "1 Pu at 1.98 Å, 3 Sr (1 at 2.52, 1 at 2.79 and 1 at 3.08 Å) and 1 K at 2.54 Å", "O2": "1 Pu at 2.03 Å, 2 Sr at 2.50 and 2.63 Å and 1 K at 2.74 Å", "O3": "1 Pu at 2.00 Å, 2 Sr at 2.49 and 2.50 Å and 1 K at 2.74 Å"}, "shortest_distances_of_other_pairs_Å": {"K–Sr": 3.5, "Sr–Pu": 3.58}, "lowest_mixture_of_other_formulas": [{"formula": "Sr2PuO5", "space_group": "P2_1/c", "share_of_atoms": 0.457, "formation_energy_eV_per_atom": -3.071, "structure_is_by_analogy": true}, {"formula": "Sr3PuO6", "space_group": "R-3", "share_of_atoms": 0.286, "formation_energy_eV_per_atom": -3.073, "structure_is_from": "Alexandria"}, {"formula": "K5PuO6", "space_group": "C2/m", "share_of_atoms": 0.171, "formation_energy_eV_per_atom": -2.114, "structure_is_from": "Alexandria"}, {"formula": "KO2", "space_group": "P2_1/c", "share_of_atoms": 0.086, "formation_energy_eV_per_atom": -0.941, "structure_is_from": "the Materials Project"}], "energy_above_that_mixture_meV_per_atom": -39}, "notes_on_the_results": {"notes": ["The lowest orders that were compared lie within 1 meV per magnetic atom of each other, so in this method the crystal would order only below about 10 K, if at all, unless other pairs of spins couple more strongly.", "Through its 7 O, Sr shares edges with 3 Sr and 3 Pu, and corners with 4 Sr and 1 Pu. Through its 6 O, Pu shares edges with 6 Sr, and corners with 2 Sr. That count leaves out K.", "The relaxed crystal is itself among the listed phases, one from Alexandria.", "The magnetic order is undecided, since the lowest states are too close to rank with confidence.", "The gap depends on the order: in r²SCAN and on the same k-points, another state, with opposed spins and no net moment, has a gap that is 0.07 eV wider.", "The band gap runs from the top of the valence bands at Γ in the minority spin to the bottom of the conduction bands at the zone-boundary point k = (0, 0.5, 0.5) in the other. The least direct gap within one spin lies at Γ. r²SCAN puts the filled 5f levels of plutonium too high and the empty ones too low, so the real gap may be much wider than r²SCAN's, as it was by 1.5 to 2 eV in our tests of three dioxides. Here k is in the reciprocal axes of the conventional cell."]}, "run_times": {"relaxation_and_ground_state": ["The learned potential PET-OMat, first guess at the structure, which DFT may not use (20 atoms): 14 s on 4 vCPUs (AMD EPYC).", "r²SCAN single point, 6 runs (20 atoms): from 33 s (36 k-points, light settings) to 89 s (32 k-points, spin-polarised, light settings) on 4 vCPUs (Intel Xeon), summing to 6.8 min.", "r²SCAN single point, 19 runs (spin-polarised): from 16 s (40 atoms, 16 k-points, light settings) to 3.1 min (40 atoms, 80 k-points) on 16 vCPUs, summing to 20 min.", "r²SCAN relaxation (20 atoms, 36 k-points, spin-polarised, 9 steps): 2.2 min on 16 vCPUs (Intel Xeon).", "r²SCAN single point with band energies, 3 runs (20 atoms, spin-polarised): from 25 s (24 k-points, bands at 15 k-points) to 79 s (160 k-points, bands at 93 k-points) on 16 vCPUs (Intel Xeon), summing to 2.9 min.", "r²SCAN+SOC single point with band energies, 2 runs (20 atoms, 24 k-points): 1.9 min (bands at 15 k-points) and 9.2 min (with a search for the band edges over many further k-points) on 16 vCPUs (Intel Xeon).", "Together these used 10 vCPU-hours."]}}